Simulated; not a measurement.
{"formula": "C12H14Cl2N2Zn", "space_group": "C2/c", "property": "refractive index and optical absorption", "method": {"name": "r²SCAN+rVV10 by independent particles, moved to HSE06's gap, without excitons, local fields, phonons or spin–orbit coupling", "program": "dft", "known_error": "In our tests on three crystals of molecules or rare-gas atoms the refractive index was 6 to 9% too high, partly because their relaxed cells are denser than the measured ones."}, "notes": ["Local fields, which are strong in a molecule or a molecular ion, would lower the index most along its bonds, and can halve the birefringence.", "The onsets rest on HSE06's gap, which is too narrow in such crystals, and leave out excitons, which lower a real edge and so take back much of that error, or reverse it. In our two tests, that gap lay 0.3 and 0.4 eV above the measured edge of absorption.", "Coordinates of k are in the reciprocal axes of the conventional cell.", "The remaining notes are on the crystal's structure and ground state.", "In a crystal of molecules, the gap in r²SCAN+rVV10 was typically 35 to 45% narrower than by G₀W₀ in our tests."], "values": {"refractive_index_at_long_wavelengths": 1.75, "electronic_permittivity": 3.08, "refractive_index_at_589_nm": 1.79, "refractive_index_at_589_nm_by_polarisation": {"at 26° from c": 1.73, "along b": 1.74, "at 45° from a": 1.9}, "birefringence_at_long_wavelengths": 0.15, "birefringence_at_589_nm": 0.167, "abbe_number": 27, "onset_of_direct_absorption_at_1_per_μm_eV": 5.07, "onset_above_band_gap_eV": 0.17, "onset_of_direct_absorption_at_10_per_μm_eV": 5.12, "direct_absorption_at_589_nm_per_μm": 0, "efficiency_of_an_ideal_solar_cell_0.5_μm_thick_by_direct_absorption_percent": 0.0}, "structure": {"cell": {"a": 25.267, "b": 4.708, "c": 11.412, "beta": 108.83}, "sites": [["N", "8f", 0.0589, 0.1961, 0.2084], ["H", "8f", 0.0444, 0.2465, 0.1162], ["H", "8f", 0.0629, 0.381, 0.2573], ["H", "8f", 0.086, 0.2013, 0.5727], ["H", "8f", 0.1465, 0.2705, 0.4109], ["H", "8f", 0.175, 0.4704, 0.6291], ["H", "8f", 0.2358, -0.004, 0.967], ["H", "8f", 0.2503, 0.3665, 0.8251], ["Zn", "4e", 0, 0.9587, 0.25], ["C", "8f", 0.1114, 0.0498, 0.2388], ["C", "8f", 0.1191, 0.1577, 0.6588], ["C", "8f", 0.1531, 0.1075, 0.3499], ["C", "8f", 0.1692, 0.3068, 0.6907], ["C", "8f", 0.2031, 0.0426, 0.8808], ["C", "8f", 0.2113, 0.2499, 0.8016], ["Cl", "8f", 0.0433, 0.3234, 0.912]], "relaxed_in": "r²SCAN+rVV10", "starting_structure": "a measured one from the Crystallography Open Database"}, "ground_state": {"method": "r²SCAN+rVV10", "program": "dft", "energy_above_hull_meV_per_atom": 134, "magnetic_order": "none"}, "notes_on_the_results": {"notes": ["Every transition is moved up by 0.81 eV, which makes the least direct gap 5.06 eV, as in HSE06. The band gap in HSE06 is 4.89 eV, and without phonons nothing is absorbed between the two.", "The transition across r²SCAN+rVV10's least direct gap, at a point near k = (0, 0.42, 0), is weak: its Kane energy 2|p|²/m is 0.08 eV, as a mean over polarisations. The first transition at that point whose mean Kane energy is 1 eV or more lies 0.16 eV higher. But absorption is strong just above that gap, so the transition across the least direct gap doesn't describe the edge.", "The polarisations' onsets lie close together: their spread, from where one reaches 1 per μm to where all do, is 0.03 eV.", "Up to 12 eV, the mean ε₂, smoothed by 0.1 eV, has peaks of 5.8 at 6.0 eV and 1.2 at 8.2 eV.", "The remaining notes are on the crystal's structure and ground state.", "Its volume ends 6% smaller than in the measured structure from which it began. The calculation leaves out thermal and zero-point expansion."]}, "run_times": {"this_property": ["HSE06 single point with band energies (62 atoms, 10 k-points, bands at 9 k-points): 70 s on 16 vCPUs (Intel Xeon).", "r²SCAN+rVV10 single point with independent-particle optics (62 atoms, 36 k-points, 251 bands, k·p interpolation between the k-points): 21 s on 16 vCPUs (AMD EPYC).", "r²SCAN+rVV10 single point with independent-particle optics (62 atoms, 36 k-points, 1 k-point for the optics, 95 empty bands): 23 s on 16 vCPUs (AMD EPYC).", "Together these used 30 vCPU-minutes."]}}